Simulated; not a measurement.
{"formula": "Hf2ZnGa3", "space_group": "Cmmm", "property": "plasma frequency and Fermi velocity", "method": {"name": "r²SCAN", "program": "The DFT code and BoltzTraP2 26.3.1", "known_error": "In our tests on 28 metals, its plasma frequencies missed the measured ones by 13% in the median and were mostly too high, most of all in the magnets Fe and FeSn, at 1.7 and 2.6 times the measured."}, "notes": ["BoltzTraP2 interpolated the bands from 336 irreducible k-points. The sums over the Fermi surface are at 300 K, without spin–orbit coupling. The plasma frequency is Drude's, unscreened. All electrons are taken to have one mean free path λ, which isn't calculated. Correlations that make electrons heavier are left out."], "structure": {"cell": {"a": 3.918, "b": 12.67, "c": 4.108}, "sites": [["Hf", "4i", 0, 0.3452, 0], ["Zn", "2c", 0.5, 0, 0.5], ["Ga", "2a", 0, 0, 0], ["Ga", "4j", 0, 0.1742, 0.5]], "relaxed_in": "r²SCAN", "starting_structure": "a calculated one from the Alexandria database"}, "values": {"plasma_frequency_eV": 5.08, "rms_fermi_velocity_1e5_m_per_s": 6.96, "resistivity_times_mean_free_path_1e-16_ohm_m2": 13.6, "lowest_plasma_frequency_eV": 4.34, "highest_plasma_frequency_eV": 5.86, "resistivity_times_mean_free_path_along_best_axis_1e-16_ohm_m2": 10.1, "resistivity_times_mean_free_path_along_worst_axis_1e-16_ohm_m2": 17.9}, "ground_state": {"method": "r²SCAN", "program": "dft", "energy_above_hull_meV_per_atom": 31, "magnetic_order": "none"}, "notes_on_the_results": {"notes": ["The plasma frequency is 5.86 eV along a, 4.93 along b and 4.34 along c, with a root mean square of 5.08. On their own k-mesh, these sums have 0.35 states per eV and atom at the Fermi level.", "The resistivity times λ is 10.1 × 10⁻¹⁶ Ω m² along a, 15.1 along b and 17.9 along c, with a harmonic mean of 13.6."]}, "run_times": {"this_property": ["r²SCAN single point with band energies (6 atoms, 400 k-points, bands at 136 k-points): 15 s on 4 vCPUs (AMD EPYC).", "r²SCAN single point with band energies, 2 runs (6 atoms, 400 k-points): 7 s (bands at 336 k-points) and 9 s (bands at 320 k-points) on 16 vCPUs (AMD EPYC).", "BoltzTraP2, band interpolation and Boltzmann transport, 2 runs (6 atoms, 4 bands): 6 s (136 irreducible k-points) and 7 s (336 irreducible k-points) on 4 vCPUs (Intel Xeon).", "Together these used 6.1 vCPU-minutes."]}}